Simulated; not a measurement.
{"material": "amorphous Sb₄₃Ge₂₄Se₂₆Te₇", "nominal_atomic_percent": {"Ge": 24.0, "Sb": 43.0, "Se": 26.0, "Te": 7.0}, "how_its_cells_were_made": "A learned potential (a NEP) cooled 6 melts of about 100 atoms (starting temperature 1200 K) at 0.7 K/ps, under 0.3 GPa, and another, PET-MAD, annealed them. VASP, in r²SCAN+rVV10 without spin, then relaxed each glass's atoms and volume at 0 K. The melts were cooled under a load, which was chosen to bring six trial glasses near their measured densities. So fast a quench leaves more disorder than a real glass has, and the composition may really crystallise or unmix.", "cell": "Number 1 of 6. One cell's values scatter about the glass's.", "atoms_in_the_cell": {"Ge": 24, "Sb": 42, "Se": 26, "Te": 7}, "structure": {"method": "A learned potential's quench, last relaxed in r²SCAN+rVV10 by our DFT code.", "cubic_cell_side_angstrom": 14.308, "positions_angstrom": {"Ge": [[8.92, 11.06, 12.07], [4.49, 6.05, 11.63], [4.8, 0.0, 4.53], [7.04, 7.59, 9.77], [7.35, 3.35, 9.99], [10.23, 10.9, 14.26], [13.7, 11.7, 4.23], [5.46, 10.63, 10.85], [10.47, 9.1, 11.16], [1.82, 1.9, 0.22], [5.48, 2.51, 12.94], [10.11, 11.15, 2.44], [2.8, 1.39, 4.2], [5.91, 8.67, 3.1], [2.86, 8.37, 12.56], [3.44, 11.88, 11.66], [3.82, 12.07, 4.41], [12.29, 8.74, 9.37], [12.28, 2.36, 0.94], [6.34, 4.47, 7.91], [7.8, 2.51, 5.0], [12.9, 14.31, 0.37], [14.15, 13.01, 2.15], [2.6, 5.81, 0.79]], "Sb": [[1.64, 9.86, 9.19], [12.83, 12.75, 10.16], [6.98, 4.54, 1.56], [13.96, 7.67, 5.18], [8.17, 2.04, 2.42], [10.53, 11.34, 6.52], [4.52, 12.43, 7.98], [6.79, 13.18, 13.31], [9.51, 6.26, 4.46], [13.45, 2.72, 4.58], [1.15, 4.63, 7.52], [9.15, 1.33, 10.46], [3.91, 13.71, 13.6], [5.64, 0.79, 2.13], [8.6, 9.13, 3.39], [10.65, 1.04, 7.96], [12.13, 13.47, 5.49], [5.46, 3.73, 5.47], [13.46, 10.86, 8.1], [0.58, 4.75, 2.91], [9.47, 6.76, 12.08], [4.44, 9.08, 0.52], [3.63, 11.82, 1.53], [12.7, 6.57, 2.86], [2.2, 6.24, 5.33], [14.04, 8.65, 1.3], [5.27, 10.02, 5.43], [10.11, 12.71, 9.06], [10.09, 13.64, 3.42], [9.9, 5.29, 9.64], [12.57, 4.59, 10.43], [11.87, 1.94, 11.36], [11.92, 5.61, 13.12], [8.15, 12.47, 5.22], [5.07, 0.85, 7.09], [7.9, 0.52, 6.81], [3.11, 2.95, 9.93], [9.61, 5.77, 1.55], [2.74, 8.97, 6.3], [10.51, 7.42, 7.8], [1.32, 9.69, 3.89], [6.59, 6.04, 3.99]], "Se": [[3.06, 7.72, 2.4], [8.72, 8.16, 0.96], [1.06, 0.8, 2.54], [5.02, 8.94, 9.26], [2.08, 12.51, 5.97], [0.3, 0.52, 13.09], [2.63, 13.07, 9.72], [7.63, 1.32, 13.42], [4.86, 6.4, 14.14], [0.98, 7.17, 13.61], [8.95, 9.18, 8.98], [1.14, 11.64, 0.69], [4.12, 5.04, 8.78], [6.77, 4.53, 12.02], [6.58, 12.4, 9.72], [2.72, 4.26, 12.1], [6.84, 9.67, 12.54], [5.4, 1.67, 10.44], [13.26, 0.8, 9.07], [1.49, 10.44, 11.91], [10.68, 3.26, 13.65], [14.26, 3.69, 0.51], [9.5, 3.91, 5.86], [12.15, 10.1, 3.17], [11.29, 3.03, 2.98], [7.0, 6.71, 7.46]], "Te": [[6.96, 12.44, 1.77], [10.74, 13.47, 13.53], [12.4, 9.63, 13.47], [12.77, 4.56, 6.63], [3.76, 3.28, 2.7], [1.62, 1.89, 6.51], [0.26, 7.39, 9.68]]}}, "density": {"method": "The volume that VASP's r²SCAN+rVV10 gave after the learned potential's quench.", "known_error": "It was about 4% under the measured density in 32 chalcogenide glasses and films.", "g_per_cm3": 5.56}, "thermal_conductivity": {"method": "Calculated by the harmonic theory of Allen and Feldman, in r²SCAN+rVV10 without spin, by our plane-wave PAW DFT code. That relaxed the cell's atoms again at its volume, to 0.003 eV/Å, and found its force constants by perturbation theory, at 300 eV and Γ. They were interpolated to 4×4×4 wavevectors. The long-ranged forces of the Born charges are left out in this cell, and the levels there are smeared by 0.05 eV. A mode's diffusivity sums its couplings to the others by the heat flux, and we gave that sum's delta function a Gaussian's standard deviation of 0.35 meV, which is four spacings of the lower half of the modes. The modes have Bose–Einstein statistics, and the structure is frozen at every temperature. Anharmonicity, the long free paths of sound waves, any electrons' heat and a film's interfaces are left out.", "known_error": "It usually reads low, and it failed its check on changes. For about 35 chalcogenide glasses and films at room temperature, it gave a median of about 0.75 of the measured value, and 0.6 to 1.15 for eight in ten. Most bulk selenides read about 0.7, as did Ge₂Sb₂Te₅, the best-measured film, while one laboratory's films and two Te-rich glasses mostly read high. It followed the changes among bulk Ge–Ga–Se glasses, but among like tellurides it did worse than assuming none. Other temperatures are unchecked, and many such glasses soften or crystallise below 600 K.", "at_300_k_w_per_m_k": 0.152, "along_x_y_and_z_at_300_k_w_per_m_k": [0.143, 0.163, 0.15], "by_temperature_w_per_m_k": {"100 K": 0.141, "150 K": 0.148, "200 K": 0.15, "250 K": 0.152, "300 K": 0.152, "400 K": 0.153, "500 K": 0.153, "600 K": 0.153}, "notes_on_the_results": {"cautions": ["Its response to a field was very uneven, or off by over 10% by the program's estimate, so it was run again without the field."]}}, "run_times": ["r²SCAN+rVV10 relaxation, perturbation theory with a field and Allen–Feldman sums in our DFT code (99 atoms): 1,004 s on 16 vCPUs (AMD EPYC).", "r²SCAN+rVV10 relaxation, perturbation theory and Allen–Feldman sums in our DFT code (99 atoms): 1,039 s on 16 vCPUs (AMD EPYC)."]}